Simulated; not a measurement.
{"formula": "NiFe2(PO4)2", "space_group": "P2_1/c", "property": "orbital make-up of the electronic states", "method": {"name": "r²SCAN+U (U = 2.4 eV on Ni and 2.5 eV on Fe), with Löwdin's projections of the states", "program": "our DFT code", "known_error": "In our tests on eleven compounds of Cr to Ni, VASP's U, which acts on other orbitals than our DFT code's, gave the d states 1 to 9 points more of the valence edge, in one made the lowest empty state another band's, and moved the d states' centre up by up to 0.4 eV and the anion's p down by up to 0.6 in the five where those were compared, while another choice of orbitals often changes a share by 10 to 60% of itself."}, "notes": ["Our DFT code projects the states on free atoms' orbitals, made orthogonal by Löwdin's method, and our own script averages over energy, so counts and shares are approximate.", "A shell's centre is the mean energy of the middle 80% of its filled states, over all its element's atoms, and its marks are the means around their 10% and 90% points. Its count includes its share of the bonds, so a formally empty shell has one too.", "What a shell has below the lowest energy that is counted, as in the 2s bands of N, O and F, is left out, so its count can be short.", "Energies are from the valence-band top, and states are counted down to −12 eV. A shell may have gaps between its marks, so its centre is a mean and needn't be a level. Weight in a distant band can pull a mark far out, and the centre too.", "The U lowers the filled states of the shell that it acts on and raises the empty ones, so these figures depend on its size.", "The shares of the highest filled and the lowest empty state are means over any states that are degenerate with them. Those within 0.3 eV can differ, since a flatter band nearby can outweigh that state.", "The rest of the states lies in shells that aren't named, such as most elements' outer s, or in no orbital, as between the atoms. Most metals' empty p shells aren't projected on, so their neighbours' counts and shares take in part of that weight.", "The remaining notes are on the crystal's structure and ground state.", "In our tests on oxides, the gap in r²SCAN with a U missed measured ones by 0.5 eV on average, and was about as often too wide as too narrow.", "r²SCAN+U can choose the wrong magnetic order, or give one to a crystal that really has none."], "caution": "The crystal's structure or ground state is in some doubt; see the notes after the results.", "structure": {"cell": {"a": 6.035, "b": 4.713, "c": 10.406, "beta": 90.81}, "sites": [["Ni", "2a", 0, 0, 0], ["Fe", "4e", 0.2637, 0.0241, 0.718], ["P", "4e", 0.2375, 0.5746, 0.9027], ["O", "4e", 0.0272, 0.7264, 0.8413], ["O", "4e", 0.2202, 0.2485, 0.399], ["O", "4e", 0.2442, 0.6949, 0.0402], ["O", "4e", 0.4289, 0.6829, 0.8204]], "relaxed_in": "r²SCAN+U (U = 2.4 eV on Ni and 2.5 eV on Fe)", "starting_structure": "a calculated one from the Materials Project"}, "values": {"filled_shells": {"Ni 3d": {"electrons_per_atom": 8.2, "centre_eV": -3.85, "lower_mark_eV": -6.5, "upper_mark_eV": -2.3}, "Fe 3d": {"electrons_per_atom": 6.2, "centre_eV": -3.19, "lower_mark_eV": -6.1, "upper_mark_eV": -0.3}, "P 3p": {"electrons_per_atom": 1.0, "centre_eV": -6.93, "lower_mark_eV": -8.0, "upper_mark_eV": -3.9}, "O 2p": {"electrons_per_atom": 5.1, "centre_eV": -4.75, "lower_mark_eV": -8.0, "upper_mark_eV": -2.1}}, "shares_within_0.3_eV_of_the_valence_band_top_percent": {"Fe 3d": 92, "O 2p": 6, "the rest": 1}, "shares_within_0.3_eV_of_the_conduction_band_bottom_percent": {"Ni 3d": 83, "O 2p": 10, "Fe 3d": 3, "P 3p": 1, "the rest": 3}, "shares_of_the_highest_filled_state_percent": {"Fe 3d": 90, "O 2p": 7, "the rest": 1}, "shares_of_the_lowest_empty_state_percent": {"Ni 3d": 84, "O 2p": 10, "Fe 3d": 2, "P 3p": 1, "the rest": 3}, "other_spins_edge_below_the_valence_band_top_eV": 0.02, "other_spins_edge_above_the_conduction_band_bottom_eV": 0.56, "top_and_bottom_have_opposite_spins": true}, "ground_state": {"method": "r²SCAN+U", "program": "our DFT code", "energy_above_hull_meV_per_atom": 0, "magnetic_order": "ferrimagnetic", "kind_of_order_is_decided_in_this_method": false}, "notes_on_the_results": {"notes": ["The remaining notes are on the crystal's structure and ground state.", "The magnetic order is undecided, since the lowest states are too close to rank with confidence.", "The electrons with a U may settle in several states, and this is the lowest that a search found in this cell."]}, "run_times": {"this_property": ["Our DFT code, r²SCAN+U single point with density of states (26 atoms, 72 k-points, 648-point k-mesh for the density of states, spin-polarised): 3.8 min on 16 vCPUs (AMD EPYC)."]}}